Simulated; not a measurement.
{"material": "amorphous Mg₀.₆Al₀.₄O₁.₂ on 4H-SiC", "family": "amorphous insulators on GaN and silicon carbide", "design": {"channel": "4H-SiC", "host": "Mg", "guest": "Al", "share": 0.4, "nitrogen": 0}, "what": "one cell of amorphous Mg₀.₆Al₀.₄O₁.₂", "formula": "Al24Mg36O72", "method": "Quenched from the melt with the learned potential PET-MAD, which also gave the vibrations, and relaxed with its cell in r²SCAN (our DFT code). The gap with vibrations is from one snapshot, so its difference from the gap at rest is noisy. A gap is at Γ. It passes over one filled level for every 20 anions, and up to as many empty ones that are spread over fewer than ten atoms. The optical permittivity is from r²SCAN in VASP.", "check_against_measurements": {"summary": "Barriers for holes were compared with 18 photoemission values from three groups, mostly of simple oxides on GaN. A change of insulator within one group's values was 0.63 eV off, against 1.03 eV for predicting no change, but among the metal oxides alone it was hardly better than predicting no change. Barriers for electrons failed the same check (1.6 eV off, no better than no change), and oxynitrides, the interface's own dipole and the other properties are unchecked.", "properties": {"barrier for holes": {"bar": "missed, with an error in a change of 0.63 eV, where 0.5 was allowed and predicting no change gives 1.03", "least_change_taken_as_resolved": "0.65 eV"}}, "failed": {"barrier for electrons": "an error in a change of 1.63 eV, against a bar of 0.50 and 1.60 for predicting no change"}}, "known_limit": "Against 12 measured cases on GaN and SiC, ten of this method's conduction edges were within about 0.8 eV, as often high as low. MgO's was about 3 eV too low, and that of an oxide of Al and Ti 1.5 eV too high. So a change in the barrier for electrons between insulators was no better than predicting none.", "caveats": ["By our own rule, a cell is partly crystallised if its cations' strongest Bragg peak is over half a perfect crystal's. Glassy ones have 0.15 to 0.4 of it, and some lie between.", "The hybrid's gaps of these glasses can miss those of real films by about 2 eV either way. Silica's is 9.9 eV against a measured 8.9 (Afanas'ev and Stesmans, 2000), and MgO's barriers on GaN are 2.3 eV for holes and 0.1 for electrons, against a measured 1.2 and 2.8 (Supardan and colleagues, 2019)."], "quench_ps": 14.4, "partly_crystallised": false, "density_g_cm3": 2.761, "optical_permittivity_zz": 2.678, "gap_ev": {"r2scan": 3.643, "hse06": 4.678, "dielectric_dependent_pbe0": 6.599, "dielectric_dependent_pbe0_with_vibrations": 6.393}, "cations": {"Al": {"anions_around": 4.0, "median_bond_angstrom": 1.766}, "Mg": {"anions_around": 4.528, "median_bond_angstrom": 2.019}}, "largest_force_left_ev_angstrom": 0.028, "structure_from_learned_potential": {"lattice_angstrom": [[11.729, 0.0, 0.0], [0.0, 11.729, 0.0], [0.0, 0.0, 11.729]], "sites_fractional": [["Al", 0.6668, 0.9713, 0.248], ["Al", 0.9891, 0.256, 0.8691], ["Mg", 0.8958, 0.7103, 0.8466], ["O", 0.2926, 0.714, 0.0303], ["O", 0.7872, 0.1635, 0.0904], ["Al", 0.8142, 0.2517, 0.7413], ["Mg", 0.4343, 0.1533, 0.8355], ["Al", 0.299, 0.9642, 0.8658], ["Mg", 0.1817, 0.3448, 0.6364], ["O", 0.3189, 0.8671, 0.3799], ["O", 0.1365, 0.6454, 0.7938], ["Al", 0.6426, 0.1953, 0.1208], ["O", 0.3411, 0.1228, 0.3028], ["O", 0.5323, 0.2012, 0.6889], ["O", 0.3811, 0.9175, 0.1529], ["O", 0.4679, 0.4157, 0.8109], ["O", 0.1767, 0.0011, 0.2146], ["O", 0.6043, 0.9496, 0.7239], ["Mg", 0.3701, 0.3226, 0.0883], ["Mg", 0.8602, 0.5109, 0.2557], ["Al", 0.2919, 0.8351, 0.6314], ["O", 0.7667, 0.3682, 0.6651], ["Mg", 0.6432, 0.5798, 0.161], ["O", 0.8471, 0.7898, 0.7032], ["O", 0.0038, 0.9, 0.373], ["Al", 0.4383, 0.2126, 0.5678], ["Mg", 0.1468, 0.7417, 0.9236], ["O", 0.956, 0.4713, 0.4311], ["O", 0.425, 0.0172, 0.9354], ["Mg", 0.2361, 0.0811, 0.6315], ["O", 0.1832, 0.9311, 0.616], ["Mg", 0.0293, 0.7361, 0.3438], ["O", 0.6603, 0.4984, 0.8082], ["Al", 0.2081, 0.6039, 0.6732], ["Mg", 0.0064, 0.6826, 0.109], ["Mg", 0.5898, 0.3697, 0.703], ["Mg", 0.2333, 0.8551, 0.1026], ["Mg", 0.0038, 0.3122, 0.3509], ["O", 0.1953, 0.3823, 0.8014], ["O", 0.905, 0.6821, 0.2462], ["Al", 0.6379, 0.0837, 0.6606], ["Al", 0.0478, 0.5695, 0.4952], ["O", 0.6328, 0.2119, 0.2675], ["O", 0.785, 0.803, 0.4512], ["Mg", 0.6659, 0.5383, 0.4723], ["Al", 0.8431, 0.7244, 0.5707], ["O", 0.1835, 0.9135, 0.9483], ["O", 0.1363, 0.6165, 0.3826], ["O", 0.5565, 0.9729, 0.3471], ["Mg", 0.1769, 0.1708, 0.2395], ["Mg", 0.8255, 0.976, 0.4601], ["Mg", 0.7895, 0.1236, 0.93], ["O", 0.1043, 0.791, 0.1925], ["Al", 0.3136, 0.9752, 0.2766], ["Mg", 0.0788, 0.5022, 0.8678], ["Al", 0.3932, 0.5229, 0.273], ["O", 0.9806, 0.7842, 0.9739], ["Al", 0.7836, 0.5129, 0.7295], ["O", 0.7089, 0.6081, 0.323], ["O", 0.7358, 0.1297, 0.7639], ["Mg", 0.8543, 0.4377, 0.9728], ["O", 0.7518, 0.7645, 0.9199], ["O", 0.3895, 0.0737, 0.5556], ["Al", 0.05, 0.9257, 0.2346], ["O", 0.5959, 0.0411, 0.1226], ["O", 0.9446, 0.0198, 0.5699], ["Mg", 0.7595, 0.8965, 0.7965], ["O", 0.4903, 0.6182, 0.2209], ["O", 0.3491, 0.5555, 0.6764], ["Al", 0.4974, 0.8434, 0.7226], ["Al", 0.3309, 0.3924, 0.8659], ["O", 0.3587, 0.2592, 0.9292], ["Mg", 0.2818, 0.7006, 0.4179], ["Al", 0.4883, 0.9554, 0.0547], ["O", 0.0146, 0.3734, 0.9571], ["O", 0.9976, 0.1901, 0.2268], ["O", 0.7129, 0.3839, 0.4128], ["Mg", 0.0544, 0.3162, 0.1085], ["O", 0.1734, 0.3179, 0.3418], ["O", 0.9049, 0.2386, 0.4751], ["O", 0.5462, 0.4879, 0.5855], ["O", 0.2637, 0.5432, 0.2035], ["Mg", 0.575, 0.3501, 0.3297], ["O", 0.9473, 0.9738, 0.1327], ["O", 0.5416, 0.8244, 0.0125], ["O", 0.4393, 0.8238, 0.5861], ["O", 0.3427, 0.3355, 0.5701], ["O", 0.9602, 0.2333, 0.7166], ["O", 0.4264, 0.3772, 0.2521], ["Mg", 0.5729, 0.4419, 0.9488], ["Mg", 0.7428, 0.1996, 0.406], ["O", 0.2278, 0.7149, 0.5757], ["O", 0.3709, 0.5444, 0.4221], ["Mg", 0.3314, 0.2882, 0.3735], ["Mg", 0.0139, 0.9717, 0.9606], ["Mg", 0.2108, 0.186, 0.9426], ["O", 0.5686, 0.2957, 0.0411], ["O", 0.4936, 0.2541, 0.4386], ["O", 0.7834, 0.5835, 0.5931], ["Mg", 0.1412, 0.4777, 0.2889], ["Mg", 0.8427, 0.3904, 0.5142], ["O", 0.6967, 0.0871, 0.5259], ["O", 0.1241, 0.4998, 0.602], ["O", 0.8456, 0.9742, 0.918], ["O", 0.7914, 0.0513, 0.303], ["O", 0.8342, 0.2827, 0.8867], ["Mg", 0.4488, 0.707, 0.0886], ["O", 0.2103, 0.2532, 0.0998], ["Mg", 0.4499, 0.9325, 0.4669], ["Mg", 0.5044, 0.1272, 0.3328], ["O", 0.2733, 0.0947, 0.7958], ["Al", 0.7788, 0.7411, 0.31], ["Al", 0.6116, 0.7211, 0.9275], ["O", 0.7311, 0.8414, 0.2048], ["O", 0.0486, 0.1376, 0.9308], ["Mg", 0.5055, 0.5701, 0.7438], ["O", 0.1334, 0.1966, 0.5776], ["O", 0.7747, 0.4936, 0.106], ["Al", 0.9892, 0.1606, 0.5781], ["O", 0.3508, 0.8584, 0.7734], ["Al", 0.3984, 0.4803, 0.5558], ["Al", 0.2464, 0.5735, 0.0597], ["Mg", 0.0457, 0.8908, 0.5394], ["O", 0.0009, 0.4292, 0.2149], ["O", 0.3315, 0.4702, 0.9951], ["Al", 0.884, 0.1017, 0.1887], ["O", 0.5674, 0.6019, 0.0067], ["O", 0.9847, 0.7067, 0.5207], ["O", 0.5511, 0.7225, 0.7888], ["O", 0.1051, 0.5869, 0.0157], ["O", 0.8957, 0.5389, 0.8267], ["Mg", 0.8273, 0.8591, 0.0435]]}, "structure_after_r2scan": {"lattice_angstrom": [[11.998, -0.026, 0.019], [-0.026, 11.569, 0.02], [0.019, 0.02, 11.59]], "sites_fractional": [["Al", 0.6656, 0.965, 0.251], ["Al", 0.9826, 0.2548, 0.8678], ["Mg", 0.8901, 0.715, 0.8447], ["O", 0.2854, 0.7206, 0.036], ["O", 0.7969, 0.1628, 0.0949], ["Al", 0.8171, 0.2481, 0.7335], ["Mg", 0.4759, 0.1839, 0.8866], ["Al", 0.3051, 0.9814, 0.8685], ["Mg", 0.1872, 0.3399, 0.6416], ["O", 0.3165, 0.8695, 0.3829], ["O", 0.1499, 0.641, 0.8022], ["Al", 0.6526, 0.1808, 0.1123], ["O", 0.3368, 0.1273, 0.3043], ["O", 0.5407, 0.2017, 0.686], ["O", 0.3784, 0.9288, 0.1544], ["O", 0.478, 0.4014, 0.8181], ["O", 0.176, 0.0028, 0.216], ["O", 0.6062, 0.9485, 0.724], ["Mg", 0.3246, 0.3524, 0.1078], ["Mg", 0.8466, 0.5035, 0.2409], ["Al", 0.2952, 0.8414, 0.6346], ["O", 0.7682, 0.3668, 0.6591], ["Mg", 0.6353, 0.5836, 0.156], ["O", 0.8462, 0.7944, 0.7], ["O", 0.0075, 0.8986, 0.376], ["Al", 0.4417, 0.2078, 0.5716], ["Mg", 0.1467, 0.7534, 0.9204], ["O", 0.9699, 0.4627, 0.4437], ["O", 0.4323, 0.0253, 0.9391], ["Mg", 0.2357, 0.0846, 0.6382], ["O", 0.1826, 0.9316, 0.6221], ["Mg", 0.027, 0.7323, 0.3446], ["O", 0.6627, 0.4971, 0.8005], ["Al", 0.2194, 0.6023, 0.68], ["Mg", 0.0036, 0.6933, 0.1051], ["Mg", 0.596, 0.3665, 0.697], ["Mg", 0.2332, 0.8655, 0.1028], ["Mg", 0.0049, 0.306, 0.3576], ["O", 0.2057, 0.3686, 0.812], ["O", 0.9039, 0.6764, 0.2425], ["Al", 0.6381, 0.0831, 0.6584], ["Al", 0.0562, 0.5668, 0.5031], ["O", 0.6235, 0.2193, 0.252], ["O", 0.7911, 0.7995, 0.4468], ["Mg", 0.6664, 0.5389, 0.4692], ["Al", 0.8474, 0.7237, 0.5687], ["O", 0.1876, 0.9228, 0.947], ["O", 0.1374, 0.616, 0.3835], ["O", 0.5539, 0.9747, 0.3457], ["Mg", 0.1724, 0.1739, 0.239], ["Mg", 0.8266, 0.9773, 0.4652], ["Mg", 0.7697, 0.134, 0.9291], ["O", 0.104, 0.7913, 0.1918], ["Al", 0.3094, 0.9792, 0.2792], ["Mg", 0.0926, 0.4981, 0.8751], ["Al", 0.3878, 0.5219, 0.276], ["O", 0.9807, 0.7914, 0.9658], ["Al", 0.7843, 0.5127, 0.7233], ["O", 0.7066, 0.6052, 0.3136], ["O", 0.7414, 0.1239, 0.7563], ["Mg", 0.8544, 0.441, 0.9625], ["O", 0.7497, 0.7685, 0.9214], ["O", 0.3847, 0.0716, 0.5591], ["Al", 0.0519, 0.9268, 0.2366], ["O", 0.6036, 0.0302, 0.1206], ["O", 0.9452, 0.0167, 0.5753], ["Mg", 0.7637, 0.9095, 0.7911], ["O", 0.4825, 0.6128, 0.2125], ["O", 0.3549, 0.5464, 0.6856], ["Al", 0.4968, 0.8469, 0.7244], ["Al", 0.3407, 0.3943, 0.8725], ["O", 0.3628, 0.2714, 0.9618], ["Mg", 0.2794, 0.7033, 0.4217], ["Al", 0.488, 0.9517, 0.057], ["O", 0.0083, 0.3762, 0.953], ["O", 0.9971, 0.1809, 0.2351], ["O", 0.7146, 0.3825, 0.4069], ["Mg", 0.0337, 0.3063, 0.1068], ["O", 0.1719, 0.3176, 0.343], ["O", 0.901, 0.2324, 0.4756], ["O", 0.5459, 0.4852, 0.5802], ["O", 0.2602, 0.5236, 0.2004], ["Mg", 0.5706, 0.3507, 0.3329], ["O", 0.9472, 0.9685, 0.1357], ["O", 0.5349, 0.8171, 0.0139], ["O", 0.439, 0.8238, 0.5873], ["O", 0.345, 0.3317, 0.5675], ["O", 0.9612, 0.2344, 0.7143], ["O", 0.4222, 0.3752, 0.2565], ["Mg", 0.5996, 0.4301, 0.9463], ["Mg", 0.738, 0.1973, 0.4031], ["O", 0.2357, 0.7149, 0.5825], ["O", 0.3686, 0.5481, 0.425], ["Mg", 0.3256, 0.2845, 0.3838], ["Mg", 0.0114, 0.9791, 0.9582], ["Mg", 0.2087, 0.2062, 0.9338], ["O", 0.6113, 0.2395, 0.9789], ["O", 0.4973, 0.2467, 0.4394], ["O", 0.7834, 0.5835, 0.5859], ["Mg", 0.1288, 0.4749, 0.2876], ["Mg", 0.8437, 0.3895, 0.5089], ["O", 0.6983, 0.0827, 0.5233], ["O", 0.1361, 0.4985, 0.609], ["O", 0.8421, 0.9854, 0.9195], ["O", 0.7861, 0.0491, 0.304], ["O", 0.8334, 0.2849, 0.8798], ["Mg", 0.4414, 0.688, 0.0684], ["O", 0.1884, 0.2637, 0.0992], ["Mg", 0.4484, 0.9349, 0.4671], ["Mg", 0.499, 0.1295, 0.3189], ["O", 0.2709, 0.111, 0.8014], ["Al", 0.7812, 0.7375, 0.3058], ["Al", 0.6128, 0.7227, 0.9254], ["O", 0.7314, 0.8376, 0.2022], ["O", 0.0492, 0.1438, 0.9344], ["Mg", 0.5091, 0.565, 0.7505], ["O", 0.1316, 0.1956, 0.575], ["O", 0.7543, 0.4796, 0.0923], ["Al", 0.9905, 0.159, 0.5783], ["O", 0.3548, 0.8705, 0.776], ["Al", 0.4003, 0.4789, 0.5573], ["Al", 0.2351, 0.5821, 0.0633], ["Mg", 0.0482, 0.8914, 0.5435], ["O", 0.9863, 0.4215, 0.2177], ["O", 0.3229, 0.4911, 0.987], ["Al", 0.8847, 0.0953, 0.1937], ["O", 0.5685, 0.5946, 0.9967], ["O", 0.9882, 0.7035, 0.5256], ["O", 0.5489, 0.7223, 0.7885], ["O", 0.0973, 0.5877, 0.0235], ["O", 0.8904, 0.5445, 0.8218], ["Mg", 0.8244, 0.8672, 0.0418]]}, "run_times": ["r²SCAN and HSE06 on the channel's crystal in our DFT code (8 atoms): 8 s on 16 vCPUs (Intel Xeon).", "melt, quench and vibrations of the glass with PET-MAD, 6 runs (132 atoms): 1,480 to 3,333 s each on 4 vCPUs (AMD EPYC, Intel Xeon).", "r²SCAN relaxation of the glass in our DFT code, 6 runs (132 atoms): 103 to 296 s each on 16 vCPUs (AMD EPYC).", "levels of the glass in our DFT code, once with HSE06 and twice with dielectric-dependent PBE0, 6 runs (132 atoms): 271 to 443 s each on 16 vCPUs (AMD EPYC).", "melt and quench of the insulator on the channel with PET-MAD, 10 runs (301 atoms): 919 to 1,281 s each on 16 vCPUs (AMD EPYC, Intel Xeon).", "r²SCAN relaxation of the stack in our DFT code, 10 runs (397 atoms): 138 to 260 s each on 16 vCPUs (AMD EPYC, Intel Xeon)."]}